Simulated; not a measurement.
{"formula": "Y3As2P", "space_group": "Fddd", "property": "orbital make-up of the electronic states", "method": {"name": "r²SCAN, with Löwdin's projections of the states", "program": "our DFT code", "known_error": "In our tests on 61 crystals, our DFT code and VASP agreed within 0.05 eV on a centre and 1 point on a share nine times in ten, but another choice of orbitals often changes a share by 10 to 60% of itself, and typically moves a centre by 0.1 eV, or by 0.3 for an early metal's d and 0.7 for a metal's p."}, "notes": ["Our DFT code projects the states on free atoms' orbitals, made orthogonal by Löwdin's method, and our own script averages over energy, so counts and shares are approximate.", "A shell's centre is the mean energy of the middle 80% of its filled states, over all its element's atoms, and its marks are the means around their 10% and 90% points. Its count includes its share of the bonds, so a formally empty shell has one too.", "Energies are from the Fermi level, and states are counted down to −17 eV. A shell may have gaps between its marks, so its centre is a mean and needn't be a level. Weight in a distant band can pull a mark far out, and the centre too.", "Densities of states are of both spins, and are converged to about 5%, except beside narrow peaks and in dips. Those at the Fermi level are averaged over about 0.1 eV, so beside a steep edge they take in its tail.", "The rest of the states lies in shells that aren't named, such as most elements' outer s, or in no orbital, as between the atoms. Most metals' empty p shells aren't projected on, so their neighbours' counts and shares take in part of that weight.", "The d shell of Y is wide enough to take in part of the neighbours' states, so its weight in the filled states and at the Fermi level can be too high."], "values": {"filled_shells": {"Y 4d": {"electrons_per_atom": 1.9, "centre_eV": null, "lower_mark_eV": null, "upper_mark_eV": -1.3}, "As 4s": {"electrons_per_atom": 1.5, "centre_eV": -10.31, "lower_mark_eV": -10.7, "upper_mark_eV": -9.7}, "As 4p": {"electrons_per_atom": 4.0, "centre_eV": -2.2, "lower_mark_eV": -3.6, "upper_mark_eV": -1.1}, "P 3p": {"electrons_per_atom": 4.0, "centre_eV": -2.35, "lower_mark_eV": -3.6, "upper_mark_eV": -1.3}}, "states_at_the_fermi_level_per_eV_per_atom": 0.071, "mean_states_per_eV_per_atom_in_ranges_from_the_fermi_level": {"−1.5 to 0 eV": 0.35, "−0.3 to 0 eV": 0.069, "0 to 0.3 eV": 0.076, "0 to 1.5 eV": 0.17}, "shares_at_the_fermi_level_percent": {"Y 4d": 52, "As 4p": 32, "P 3p": 13, "the rest": 2}, "states_at_the_fermi_level_per_eV_per_atom_of_its_element": {"Y 4d": 0.075, "As 4s": 0.0, "As 4p": 0.068, "P 3p": 0.056}}, "structure": {"origin_choice": 2, "cell": {"a": 8.17, "b": 11.557, "c": 24.508}, "sites": [["Y", "16e", 0.3704, 0.125, 0.125], ["Y", "32h", 0.1228, 0.3728, 0.2093], ["As", "16g", 0.125, 0.125, 0.3753], ["As", "16g", 0.125, 0.125, 0.542], ["P", "16g", 0.125, 0.125, 0.0417]], "relaxed_in": "r²SCAN", "starting_structure": "a calculated one from the Alexandria database"}, "ground_state": {"method": "r²SCAN", "program": "our DFT code", "energy_above_hull_meV_per_atom": 3, "magnetic_order": "none"}, "notes_on_the_results": {"notes": ["Part of Y 4d lies far down, among the s bands, which pull its lower mark down to −9.0 eV, and can pull its centre too, which comes out at −2.82 eV, so neither is given as a value.", "Within 1.5 eV of the Fermi level the density of states, per eV and atom and averaged over about 0.1 eV, is highest (0.89) at the lower end of that range. Within 1.5 eV of the Fermi level it is lowest (0.065) at −0.05 eV."]}, "run_times": {"this_property": ["Our DFT code, r²SCAN single point with density of states (24 atoms, 6×6×6 k-mesh, 10×10×10 k-mesh for the density of states): 4.1 min on 16 vCPUs (Intel Xeon)."]}}